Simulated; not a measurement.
{"material": "Au(111) on PbO(001) (litharge structure)", "family": "metal films on oxides and halides", "design": {"metal": "Au(111)", "substrate": "PbO(001)"}, "interface": "Au(111) on PbO(001) (litharge structure)", "metal_structure": "fcc", "model": "A clean film on a clean face, at 0 K. It is strained to a common cell with at least six of its atoms to a layer, and never to a smaller one or a multiple of that, even where the two lattices match, so it usually meets the face at many different sites. The work of adhesion is the work to part them, or twice the metal's surface energy if that is less. The contact angle follows from it by the Young–Dupré equation.", "method": "r²SCAN+rVV10 with PAW at 450 eV, in the DFT code. The learned potential PET-MAD searched for the face's reconstruction and the film's placing, and DFT relaxed the lowest that it found, with the ceramic's lower half held and the film's outer layers rigid. There is no dipole correction. Each material's crystal and surface energy, and an insulator's band edges, were calculated once beforehand, and aren't among this design's timed runs.", "check_against_measurements": {"summary": "The work of adhesion was compared with published wetting, mostly read at second hand (Harding 1970, Ogino 1973, Li 1992, Gladkikh 2015, and others). Nearly all is of liquid drops, whose works were divided by 0.78, the median ratio of the liquids' measured tensions to the calculated surface energies. On 46 pairs, changes were 0.73 J/m² off, against 0.84 for predicting none, but changes of substrate alone were no better than predicting none, and Fe, Co and Ni on silica came out about 1 J/m² too low. So the least change is supported only for a change of metal. A single contact angle, fitted to all pairs, does better, at 0.60. Pairs that reacted in the laboratory were left out, though some are allowed here, such as Ti on MgO. The angle was not scored, and the height and the barrier are unchecked. Three pairs that were found later, on Y₂O₃ and BaTiO₃, were missed by 0.4 to 0.6 J/m², and leave those figures nearly as they are. Only 16 of the listed crystals were compared, so the rest are unchecked, as are films of Sb, Bi and compounds.", "properties": {"work of adhesion": {"bar": "missed, with an error in a change of 0.73 J/m² where at most 0.45 was allowed, and 73% of signs right where 80% were needed", "least_change_taken_as_resolved": "0.8 J/m²"}}, "failed": {"a work of adhesion's change between two substrates": "an error in a change of 0.68 J/m², against a bar of 0.45 and 0.60 for predicting no change"}}, "warnings": ["There is no spin–orbit coupling, which weakens the bonds of metallic bismuth, and lowers the conduction edge of a compound of lead or bismuth."], "work_of_adhesion_J_per_m2": 0.66, "work_to_part_J_per_m2": 0.66, "work_to_part_before_sides_relax_J_per_m2": 0.68, "work_to_part_by_PET_MAD_J_per_m2": 0.31, "given_back_as_sides_relax_J_per_m2": {"film": 0.01, "ceramic": 0.01}, "contact_angle_degrees": 117, "metal_surface_energy_J_per_m2": 1.22, "ceramic_surface_energy_mean_of_both_faces_J_per_m2": 0.19, "first_layer_above_highest_ceramic_atom_angstrom": 2.87, "first_layer_to_nearest_ceramic_atom": {"Au–Pb": {"least_angstrom": 2.88, "mean_angstrom": 3.31, "film_atoms": 15, "film_atoms_near_the_least": 7, "near_means_within_angstrom": 0.35}, "Au–O": {"least_angstrom": 4.05, "mean_angstrom": 4.26, "film_atoms": 15, "film_atoms_near_the_least": 13, "near_means_within_angstrom": 0.35}}, "in_the_top_angstrom_of_a_cell_of_the_bare_face": "1 Pb", "area_angstrom2": 110.8, "film_principal_strains": [0.027, -0.0118], "angle_as_laid_between_film_shortest_in_plane_bond_and_face_shortest_repeat_degrees": 5.2, "k_mesh": [3, 2, 1], "electron_barrier_with_HSE06_edges_eV": 1.06, "ceramic_HSE06_gap_on_its_mesh_eV": 1.89, "barrier_range_over_the_middle_atoms_eV": 0.15, "barrier_definition": "The bulk's HSE06 conduction edge, lined up on the electrostatic potential at the slab's middle atoms, less the slab's r²SCAN+rVV10 Fermi level. The range is the span of those atoms' line-ups. That span is between single sites of a thin, relaxed slab, and isn't the mean's error. In 173 test designs the innermost atoms alone moved the mean by at most about 0.25 eV.", "bulk_HSE06_and_r2SCAN_edges_seconds_on_16_CPUs": 52, "crystals": ["PbO is indexed in P4/nmm, with a = 3.979 Å, c = 5.008 Å, as DFT relaxed it. It started from the Crystallography Open Database's entry 9012701, which PET-MAD relaxed first."], "structure_relaxed_by_PET_MAD": {"cell_angstrom": [[3.979, 7.958, 0.0], [-11.937, 3.979, 0.0], [0.0, 0.0, 28.734]], "elements": ["Pb", "Pb", "Pb", "Pb", "Pb", "Pb", "Pb", "O", "O", "O", "O", "O", "O", "O", "O", "O", "O", "O", "O", "O", "O", "Pb", "Pb", "Pb", "Pb", "Pb", "Pb", "Pb", "Pb", "Pb", "Pb", "Pb", "Pb", "Pb", "Pb", "O", "O", "O", "O", "O", "O", "O", "O", "O", "O", "O", "O", "O", "O", "Pb", "Pb", "Pb", "Pb", "Pb", "Pb", "Pb", "Au", "Au", "Au", "Au", "Au", "Au", "Au", "Au", "Au", "Au", "Au", "Au", "Au", "Au", "Au", "Au", "Au", "Au", "Au", "Au", "Au", "Au", "Au", "Au", "Au", "Au", "Au", "Au", "Au", "Au", "Au", "Au", "Au", "Au", "Au", "Au", "Au", "Au", "Au", "Au", "Au", "Au", "Au", "Au", "Au", "Au", "Au", "Au", "Au", "Au", "Au", "Au", "Au", "Au", "Au", "Au", "Au", "Au", "Au", "Au"], "positions_angstrom": [[-7.959, 5.969, 5.5], [-7.959, 9.948, 5.5], [-3.98, 5.969, 5.5], [-3.98, 9.948, 5.5], [-0.001, 1.99, 5.5], [-0.001, 5.969, 5.5], [-3.98, 1.99, 5.5], [-7.96, 3.981, 6.695], [-7.96, 7.96, 6.695], [-3.981, 3.981, 6.695], [-3.981, 7.96, 6.695], [-0.002, 0.002, 6.695], [-0.002, 3.981, 6.695], [-0.002, 7.96, 6.695], [-5.97, 5.97, 6.697], [-5.97, 9.948, 6.697], [-1.992, 5.97, 6.697], [-5.97, 1.991, 6.697], [-9.949, 5.97, 6.697], [1.987, 5.97, 6.697], [-1.992, 1.991, 6.697], [-5.968, 3.979, 7.889], [-5.968, 7.958, 7.889], [-1.99, 3.979, 7.889], [-1.99, 7.958, 7.889], [-9.947, 3.979, 7.889], [1.989, 3.979, 7.889], [1.989, 7.958, 7.889], [-7.954, 5.949, 10.936], [-7.949, 9.933, 10.902], [-3.98, 5.95, 10.95], [-3.97, 9.936, 10.944], [0.018, 1.997, 10.916], [-0.004, 5.957, 10.917], [-3.981, 2.005, 10.928], [-7.963, 3.96, 12.142], [-7.961, 7.95, 12.101], [-3.975, 3.973, 12.153], [-3.98, 7.95, 12.138], [0.004, -0.006, 12.075], [0.016, 3.979, 12.128], [0.015, 7.957, 12.088], [-5.976, 5.953, 12.131], [-5.977, 9.935, 12.118], [-1.981, 5.96, 12.123], [-1.984, 9.939, 12.138], [-9.945, 5.96, 12.127], [1.998, 5.958, 12.096], [-1.979, 2.001, 12.1], [-5.974, 3.967, 13.336], [-5.978, 7.952, 13.305], [-1.974, 3.963, 13.321], [-1.976, 7.944, 13.313], [-9.955, 3.964, 13.307], [-9.939, 7.964, 13.302], [2.001, 7.954, 13.255], [-3.709, 7.56, 16.043], [-2.402, 10.218, 16.042], [-5.272, 9.96, 16.047], [-8.206, 9.697, 16.105], [-1.035, 12.88, 16.077], [-3.967, 12.623, 16.067], [-6.894, 12.348, 16.073], [-9.808, 12.076, 16.086], [-0.789, 7.83, 16.064], [-2.651, 15.259, 16.07], [-5.564, 14.999, 16.064], [-8.493, 14.715, 16.069], [0.506, 10.46, 16.082], [-7.177, 17.378, 16.08], [1.853, 13.131, 16.069], [-2.178, 6.847, 18.478], [-0.869, 9.505, 18.473], [-3.766, 9.241, 18.465], [-6.674, 8.985, 18.482], [0.47, 12.162, 18.484], [-2.445, 11.898, 18.493], [-5.357, 11.631, 18.488], [-8.275, 11.38, 18.475], [-11.198, 11.108, 18.468], [-1.118, 14.55, 18.468], [-4.029, 14.298, 18.451], [-6.94, 14.025, 18.459], [-9.874, 13.753, 18.482], [-5.63, 16.676, 18.494], [-8.55, 16.402, 18.484], [-0.654, 6.148, 20.866], [0.672, 8.8, 20.866], [-2.246, 8.535, 20.866], [-5.164, 8.27, 20.866], [1.998, 11.453, 20.866], [-0.919, 11.188, 20.866], [-3.837, 10.922, 20.866], [-6.755, 10.657, 20.866], [-9.673, 10.392, 20.866], [0.407, 13.84, 20.866], [-2.511, 13.575, 20.866], [-5.429, 13.31, 20.866], [-8.347, 13.045, 20.866], [-4.102, 15.962, 20.866], [-7.02, 15.697, 20.866], [-3.66, 7.563, 23.234], [-2.334, 10.215, 23.234], [-5.252, 9.95, 23.234], [-8.17, 9.685, 23.234], [-1.008, 12.868, 23.234], [-3.926, 12.602, 23.234], [-6.843, 12.337, 23.234], [-9.761, 12.072, 23.234], [-0.742, 7.828, 23.234], [-2.599, 15.255, 23.234], [-5.517, 14.99, 23.234], [-8.435, 14.725, 23.234], [0.584, 10.48, 23.234], [-7.109, 17.377, 23.234], [1.91, 13.133, 23.234]]}, "structure_relaxed_by_DFT": {"cell_angstrom": [[3.979, 7.958, 0.0], [-11.937, 3.979, 0.0], [0.0, 0.0, 28.734]], "elements": ["Pb", "Pb", "Pb", "Pb", "Pb", "Pb", "Pb", "O", "O", "O", "O", "O", "O", "O", "O", "O", "O", "O", "O", "O", "O", "Pb", "Pb", "Pb", "Pb", "Pb", "Pb", "Pb", "Pb", "Pb", "Pb", "Pb", "Pb", "Pb", "Pb", "O", "O", "O", "O", "O", "O", "O", "O", "O", "O", "O", "O", "O", "O", "Pb", "Pb", "Pb", "Pb", "Pb", "Pb", "Pb", "Au", "Au", "Au", "Au", "Au", "Au", "Au", "Au", "Au", "Au", "Au", "Au", "Au", "Au", "Au", "Au", "Au", "Au", "Au", "Au", "Au", "Au", "Au", "Au", "Au", "Au", "Au", "Au", "Au", "Au", "Au", "Au", "Au", "Au", "Au", "Au", "Au", "Au", "Au", "Au", "Au", "Au", "Au", "Au", "Au", "Au", "Au", "Au", "Au", "Au", "Au", "Au", "Au", "Au", "Au", "Au", "Au", "Au", "Au", "Au"], "positions_angstrom": [[-7.959, 5.969, 5.5], [-7.959, 9.948, 5.5], [-3.98, 5.969, 5.5], [-3.98, 9.948, 5.5], [-0.001, 1.99, 5.5], [-0.001, 5.969, 5.5], [-3.98, 1.99, 5.5], [-7.96, 3.981, 6.695], [-7.96, 7.96, 6.695], [-3.981, 3.981, 6.695], [-3.981, 7.96, 6.695], [-0.002, 0.002, 6.695], [-0.002, 3.981, 6.695], [-0.002, 7.96, 6.695], [-5.97, 5.97, 6.697], [-5.97, 9.948, 6.697], [-1.992, 5.97, 6.697], [-5.97, 1.991, 6.697], [-9.949, 5.97, 6.697], [1.987, 5.97, 6.697], [-1.992, 1.991, 6.697], [-5.968, 3.979, 7.889], [-5.968, 7.958, 7.889], [-1.99, 3.979, 7.889], [-1.99, 7.958, 7.889], [-9.947, 3.979, 7.889], [1.989, 3.979, 7.889], [1.989, 7.958, 7.889], [-7.971, 5.919, 10.804], [-7.968, 9.922, 10.8], [-3.972, 5.988, 10.816], [-3.989, 9.937, 10.864], [-0.014, 2.001, 10.789], [0.029, 5.969, 10.801], [-3.962, 2.013, 10.811], [-7.98, 3.957, 12.064], [-7.98, 7.915, 11.961], [-3.956, 4.004, 11.996], [-3.985, 7.956, 12.066], [-0.03, 0.0, 11.95], [0.016, 3.984, 11.996], [0.048, 7.964, 11.976], [-5.977, 5.951, 11.978], [-6.01, 9.927, 12.031], [-1.96, 5.993, 11.971], [-1.965, 9.948, 12.012], [-9.97, 5.941, 11.974], [2.007, 5.951, 12.028], [-1.981, 2.014, 12.015], [-5.947, 3.986, 13.21], [-6.01, 7.92, 13.193], [-1.972, 4.013, 13.193], [-1.946, 7.956, 13.198], [-10.0, 3.976, 13.196], [-9.942, 7.92, 13.181], [2.005, 7.966, 13.165], [-3.749, 7.559, 16.092], [-2.449, 10.239, 16.102], [-5.307, 9.976, 16.108], [-8.24, 9.721, 16.114], [-1.094, 12.878, 16.07], [-4.002, 12.658, 16.105], [-6.906, 12.357, 16.055], [-9.86, 12.08, 16.046], [-0.863, 7.839, 16.058], [-2.678, 15.295, 16.048], [-5.605, 15.048, 16.049], [-8.526, 14.718, 16.094], [0.46, 10.468, 16.105], [-7.231, 17.396, 16.105], [1.804, 13.101, 16.067], [-2.184, 6.843, 18.455], [-0.886, 9.5, 18.458], [-3.784, 9.236, 18.463], [-6.699, 8.987, 18.462], [0.456, 12.163, 18.459], [-2.456, 11.91, 18.475], [-5.374, 11.644, 18.471], [-8.289, 11.395, 18.444], [-11.205, 11.123, 18.441], [-1.144, 14.549, 18.45], [-4.047, 14.319, 18.435], [-6.945, 14.029, 18.437], [-9.888, 13.748, 18.452], [-5.651, 16.686, 18.465], [-8.568, 16.399, 18.464], [-0.626, 6.138, 20.793], [0.7, 8.79, 20.793], [-2.218, 8.525, 20.793], [-5.136, 8.26, 20.793], [2.026, 11.443, 20.793], [-0.891, 11.178, 20.793], [-3.809, 10.912, 20.793], [-6.727, 10.647, 20.793], [-9.645, 10.382, 20.793], [0.435, 13.83, 20.793], [-2.483, 13.565, 20.793], [-5.401, 13.3, 20.793], [-8.319, 13.034, 20.793], [-4.074, 15.952, 20.793], [-6.992, 15.687, 20.793], [-3.632, 7.552, 23.16], [-2.306, 10.205, 23.16], [-5.224, 9.94, 23.16], [-8.142, 9.674, 23.16], [-0.98, 12.857, 23.16], [-3.898, 12.592, 23.16], [-6.815, 12.327, 23.16], [-9.733, 12.062, 23.16], [-0.714, 7.818, 23.16], [-2.571, 15.245, 23.16], [-5.489, 14.98, 23.16], [-8.407, 14.714, 23.16], [0.612, 10.47, 23.16], [-7.081, 17.367, 23.16], [1.938, 13.123, 23.16]]}, "notes_on_the_results": {"warnings": ["The ceramic's top, from which the height is taken, is at its highest Pb, and 0.28 Å above the bare face's. Of the atoms in its outer 1 Å, 7 of 7 Pb have risen by 0.24 to 0.28 Å and 14 of 14 O have risen by 0.21 to 0.33 Å.", "The ceramic itself would cleave for less than the work of adhesion, at 0.38 J/m²."]}, "run_times": ["search of a film's placings with PET-MAD (116 atoms): 74 s on 16 vCPUs (AMD EPYC).", "r²SCAN+rVV10 relaxation of a slab, 5 runs (56 to 116 atoms): 45 to 296 s each on 16 vCPUs (AMD EPYC).", "r²SCAN+rVV10 levels of a slab (116 atoms): 89 s on 16 vCPUs (AMD EPYC)."]}